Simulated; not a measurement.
{"series": "Ions by the loss of L from Fe(CO)3L (L neutral), in the gas", "what_changes": "the ligand L", "about": "These values are gathered from the members' own records, and the series may have further members that aren't given here. A pair of members is compared in the methods that have both. The methods disagree on it if two put it in opposite orders, each by more than any stated margin, and it's otherwise too close to tell if one is within that margin. Signs are counted likewise. A percentage is null where the mean size is within the margin. Agreement between methods doesn't show that they're right.", "quantities": [{"quantity": "the threshold at 0 K of dissociative ionisation, in eV", "methods_and_checks": ["A threshold is the least energy that an electron has to bring for the parts at rest, with no barrier or resonance calculated, and a negative one means that the step gives out energy. Single points in PySCF, in a triple-zeta basis with diffuse functions (quadruple zeta for CCSD(T)), on ωB97X-D3(BJ) structures, with a shared spin–orbit shift and, unless the value is vertical, zero-point energy. A member may never have been made. Each ion has the lowest form that any start reached. Other isomers weren't searched for, and may lie lower. The check that follows covers only the members that are marked as within it. On 16 measured thresholds of dissociative ionisation (of halomethanes, three hydrides and three carbonyls), ωB97M-V is off by a mean of 0.25 eV (2.1%), which passes the limit of 3% that was set beforehand, as do its trends."], "members": [{"member": "e⁻ + Fe(chd)(CO)3 → Fe(CO)3⁺ + chd + 2 e⁻ (L = chd, 1,3-cyclohexadiene)", "note": "ωB97M-V lies 0.40 eV outside the other functionals' range for this value, so the main value is unsure. In smaller compounds of transition metals where it did so, CCSD(T) usually lay towards the others.", "ωB97M-V": 8.98, "PBE0-D3(BJ)": 9.38, "r²SCAN-D4": 10.58, "B2GP-PLYP-D3(BJ)": 11.14}, {"member": "e⁻ + Fe(C4H6)(CO)3 → Fe(CO)3⁺ + 1,3-C4H6 + 2 e⁻ (L = C4H6, butadiene)", "note": "ωB97M-V lies 0.39 eV outside the other functionals' range for this value, so the main value is unsure. In smaller compounds of transition metals where it did so, CCSD(T) usually lay towards the others.", "ωB97M-V": 8.95, "PBE0-D3(BJ)": 9.34, "r²SCAN-D4": 10.5, "B2GP-PLYP-D3(BJ)": 10.89}, {"member": "e⁻ + Fe(dmbd)(CO)3 → Fe(CO)3⁺ + dmbd + 2 e⁻ (L = dmbd, 2,3-dimethylbutadiene)", "note": "ωB97M-V lies 0.39 eV outside the other functionals' range for this value, so the main value is unsure. In smaller compounds of transition metals where it did so, CCSD(T) usually lay towards the others.", "ωB97M-V": 9.06, "PBE0-D3(BJ)": 9.44, "r²SCAN-D4": 10.61, "B2GP-PLYP-D3(BJ)": 11.11}, {"member": "e⁻ + Fe(C2H4)(CO)3 → Fe(CO)3⁺ + C2H4 + 2 e⁻ (L = C2H4, ethylene)", "note": "The methods disagree on the spin of Fe(C2H4)(CO)3: the singlet is lower in B2GP-PLYP-D3(BJ), by up to 1.22 eV. The relaxed Fe(C2H4)(CO)3 is taken as the triplet in every method. ωB97M-V lies 0.42 eV outside the other functionals' range for this value, so the main value is unsure. In smaller compounds of transition metals where it did so, CCSD(T) usually lay towards the others. Its own record has more doubts.", "ωB97M-V": 7.74, "PBE0-D3(BJ)": 8.23, "r²SCAN-D4": 9.15, "B2GP-PLYP-D3(BJ)": 8.16}, {"member": "e⁻ + Fe(C2Me2)(CO)3 → Fe(CO)3⁺ + MeC≡CMe + 2 e⁻ (L = C2Me2, 2-butyne)", "note": "ωB97M-V lies 0.51 eV outside the other functionals' range for this value, so the main value is unsure. In smaller compounds of transition metals where it did so, CCSD(T) usually lay towards the others.", "ωB97M-V": 8.25, "PBE0-D3(BJ)": 8.77, "r²SCAN-D4": 9.95, "B2GP-PLYP-D3(BJ)": 10.23}, {"member": "e⁻ + Fe(CO)4 → Fe(CO)3⁺ + CO + 2 e⁻ (L = CO, carbonyl)", "note": "The methods disagree on the spin of Fe(CO)4: the singlet is lower in B2GP-PLYP-D3(BJ), by up to 1.11 eV. The relaxed Fe(CO)4 is taken as the triplet in every method. ωB97M-V is 0.87 eV from CCSD(T) for this value, so the main value is unsure. Its own record has more doubts.", "ωB97M-V": 7.89, "PBE0-D3(BJ)": 8.49, "r²SCAN-D4": 9.51, "B2GP-PLYP-D3(BJ)": 8.96, "CCSD(T)": 8.76}, {"member": "e⁻ + Fe(CO)3(N2) → Fe(CO)3⁺ + N2 + 2 e⁻ (L = N2, dinitrogen)", "note": "ωB97M-V is 0.76 eV from CCSD(T) for this value, so the main value is unsure. CCSD(T) is unsure, since its triples move it by 1.05 eV for this value. Its own record has more doubts.", "ωB97M-V": 7.21, "PBE0-D3(BJ)": 7.72, "r²SCAN-D4": 8.7, "B2GP-PLYP-D3(BJ)": 7.67, "CCSD(T)": 7.97}, {"member": "e⁻ + Fe(CO)3(CNMe) → Fe(CO)3⁺ + CNMe + 2 e⁻ (L = CNMe, methyl isocyanide)", "note": "The methods disagree on the spin of Fe(CO)3(CNMe): the singlet is lower in B2GP-PLYP-D3(BJ), by up to 1.66 eV. The relaxed Fe(CO)3(CNMe) is taken as the triplet in every method. ωB97M-V lies 0.54 eV outside the other functionals' range for this value, so the main value is unsure. In smaller compounds of transition metals where it did so, CCSD(T) usually lay towards the others. Its own record has more doubts.", "ωB97M-V": 8.15, "PBE0-D3(BJ)": 8.69, "r²SCAN-D4": 9.67, "B2GP-PLYP-D3(BJ)": 8.76}, {"member": "e⁻ + Fe(CO)3(PF3) → Fe(CO)3⁺ + PF3 + 2 e⁻ (L = PF3, trifluorophosphine)", "note": "The methods disagree on the spin of Fe(CO)3(PF3): the singlet is lower in B2GP-PLYP-D3(BJ), by up to 0.17 eV. The relaxed Fe(CO)3(PF3) is taken as the triplet in every method. ωB97M-V lies 0.51 eV outside the other functionals' range for this value, so the main value is unsure. In smaller compounds of transition metals where it did so, CCSD(T) usually lay towards the others. Its own record has more doubts.", "ωB97M-V": 7.91, "PBE0-D3(BJ)": 8.42, "r²SCAN-D4": 9.37, "B2GP-PLYP-D3(BJ)": 9.16}, {"member": "e⁻ + Fe(CO)3(PH3) → Fe(CO)3⁺ + PH3 + 2 e⁻ (L = PH3, phosphine)", "note": "The methods disagree on the spin of Fe(CO)3(PH3): the singlet is lower in B2GP-PLYP-D3(BJ), by up to 1.57 eV. The relaxed Fe(CO)3(PH3) is taken as the triplet in every method. ωB97M-V is 0.76 eV from CCSD(T) for this value, so the main value is unsure. Its own record has more doubts.", "ωB97M-V": 7.78, "PBE0-D3(BJ)": 8.27, "r²SCAN-D4": 9.16, "B2GP-PLYP-D3(BJ)": 8.4, "CCSD(T)": 8.54}, {"member": "e⁻ + Fe(CO)3(NH3) → Fe(CO)3⁺ + NH3 + 2 e⁻ (L = NH3, ammine)", "note": "ωB97M-V is 0.74 eV from CCSD(T) for this value, so the main value is unsure. CCSD(T) is unsure, since its triples move it by 0.95 eV for this value. Its own record has more doubts.", "ωB97M-V": 7.83, "PBE0-D3(BJ)": 8.29, "r²SCAN-D4": 9.17, "B2GP-PLYP-D3(BJ)": 8.16, "CCSD(T)": 8.57}, {"member": "e⁻ + Fe(CO)3(NMe3) → Fe(CO)3⁺ + NMe3 + 2 e⁻ (L = NMe3, trimethylamine)", "note": "ωB97M-V lies 0.39 eV outside the other functionals' range for this value, so the main value is unsure. In smaller compounds of transition metals where it did so, CCSD(T) usually lay towards the others. In the reference determinant of B2GP-PLYP-D3(BJ), Fe(CO)3(NMe3) is a mixture of spins (⟨S²⟩ is 2.84, against 2.00 for a pure triplet), which makes B2GP-PLYP-D3(BJ) less sure.", "ωB97M-V": 7.96, "PBE0-D3(BJ)": 8.42, "r²SCAN-D4": 9.33, "B2GP-PLYP-D3(BJ)": 8.35}, {"member": "e⁻ + Fe(CO)3(py) → Fe(CO)3⁺ + pyridine + 2 e⁻ (L = py, pyridine)", "note": "ωB97M-V lies 0.40 eV outside the other functionals' range for this value, so the main value is unsure. In smaller compounds of transition metals where it did so, CCSD(T) usually lay towards the others. In the reference determinant of B2GP-PLYP-D3(BJ), Fe(CO)3(py) is a mixture of spins (⟨S²⟩ is 2.84, against 2.00 for a pure triplet), which makes B2GP-PLYP-D3(BJ) less sure.", "ωB97M-V": 7.94, "PBE0-D3(BJ)": 8.43, "r²SCAN-D4": 9.36, "B2GP-PLYP-D3(BJ)": 8.33}, {"member": "e⁻ + Fe(CO)3(NCMe) → Fe(CO)3⁺ + MeCN + 2 e⁻ (L = NCMe, acetonitrile)", "note": "ωB97M-V lies 0.42 eV outside the other functionals' range for this value, so the main value is unsure. In smaller compounds of transition metals where it did so, CCSD(T) usually lay towards the others. In the reference determinant of B2GP-PLYP-D3(BJ), Fe(CO)3(NCMe) is a mixture of spins (⟨S²⟩ is 2.77, against 2.00 for a pure triplet), which makes B2GP-PLYP-D3(BJ) less sure.", "ωB97M-V": 7.79, "PBE0-D3(BJ)": 8.29, "r²SCAN-D4": 9.24, "B2GP-PLYP-D3(BJ)": 8.2}, {"member": "e⁻ + Fe(CO)3(OH2) → Fe(CO)3⁺ + H2O + 2 e⁻ (L = OH2, aqua)", "note": "ωB97M-V is 0.68 eV from CCSD(T) for this value, so the main value is unsure. CCSD(T) is unsure, since its triples move it by 0.89 eV for this value. Its own record has more doubts.", "ωB97M-V": 7.38, "PBE0-D3(BJ)": 7.8, "r²SCAN-D4": 8.7, "B2GP-PLYP-D3(BJ)": 7.62, "CCSD(T)": 8.06}, {"member": "e⁻ + Fe(CO)3(thf) → Fe(CO)3⁺ + THF + 2 e⁻ (L = thf, tetrahydrofuran)", "note": "ωB97M-V lies 0.31 eV outside the other functionals' range for this value, so the main value is unsure. In smaller compounds of transition metals where it did so, CCSD(T) usually lay towards the others. In the reference determinant of B2GP-PLYP-D3(BJ), Fe(CO)3(thf) is a mixture of spins (⟨S²⟩ is 2.87, against 2.00 for a pure triplet), which makes B2GP-PLYP-D3(BJ) less sure.", "ωB97M-V": 7.63, "PBE0-D3(BJ)": 8.06, "r²SCAN-D4": 8.97, "B2GP-PLYP-D3(BJ)": 7.94}, {"member": "e⁻ + Fe(CO)3(SMe2) → Fe(CO)3⁺ + Me2S + 2 e⁻ (L = SMe2, dimethyl sulfide)", "note": "The methods disagree on the spin of Fe(CO)3(SMe2): the singlet is lower in B2GP-PLYP-D3(BJ), by up to 1.73 eV. The relaxed Fe(CO)3(SMe2) is taken as the triplet in every method. ωB97M-V lies 0.50 eV outside the other functionals' range for this value, so the main value is unsure. In smaller compounds of transition metals where it did so, CCSD(T) usually lay towards the others. Its own record has more doubts.", "ωB97M-V": 7.83, "PBE0-D3(BJ)": 8.33, "r²SCAN-D4": 9.24, "B2GP-PLYP-D3(BJ)": 8.34}], "agreement": {"margin": 0.05, "all methods": {"on_each_member's_sign": {"agree": 17, "disagree": 0}, "on_each_pair's_order": {"agree": 112, "disagree": 7, "too_close_to_tell": 17}}, "PBE0-D3(BJ) against ωB97M-V": {"on_each_member's_sign": {"agree": 17, "disagree": 0}, "on_each_pair's_order": {"agree": 121, "disagree": 1, "too_close_to_tell": 14}, "mean_difference": 0.476, "mean_absolute_difference_as_percent_of_the_mean_size": 5.9, "mean_absolute_difference_in_changes_between_members_as_percent_of_their_mean_size": 11.6}, "r²SCAN-D4 against ωB97M-V": {"on_each_member's_sign": {"agree": 17, "disagree": 0}, "on_each_pair's_order": {"agree": 118, "disagree": 1, "too_close_to_tell": 17}, "mean_difference": 1.47, "mean_absolute_difference_as_percent_of_the_mean_size": 18.3, "mean_absolute_difference_in_changes_between_members_as_percent_of_their_mean_size": 22.4}, "B2GP-PLYP-D3(BJ) against ωB97M-V": {"on_each_member's_sign": {"agree": 17, "disagree": 0}, "on_each_pair's_order": {"agree": 112, "disagree": 4, "too_close_to_tell": 20}, "mean_difference": 0.891, "mean_absolute_difference_as_percent_of_the_mean_size": 11.1, "mean_absolute_difference_in_changes_between_members_as_percent_of_their_mean_size": 132.0}, "CCSD(T) against ωB97M-V": {"on_each_member's_sign": {"agree": 5, "disagree": 0}, "on_each_pair's_order": {"agree": 9, "disagree": 0, "too_close_to_tell": 1}, "mean_difference": 0.762, "mean_absolute_difference_as_percent_of_the_mean_size": 10.0, "mean_absolute_difference_in_changes_between_members_as_percent_of_their_mean_size": 22.1}}}, {"quantity": "the threshold at 0 K of dissociative attachment, with the electron on what remains, in eV", "methods_and_checks": ["A threshold is the least energy that an electron has to bring for the parts at rest, with no barrier or resonance calculated, and a negative one means that the step gives out energy. Single points in PySCF, in a triple-zeta basis with diffuse functions (quadruple zeta for CCSD(T)), on ωB97X-D3(BJ) structures, with a shared spin–orbit shift and, unless the value is vertical, zero-point energy. A member may never have been made. Each ion has the lowest form that any start reached. Other isomers weren't searched for, and may lie lower. Thresholds of attachment aren't checked against measurements."], "members": [{"member": "e⁻ + Fe(chd)(CO)3 → Fe(CO)3⁻ + chd (L = chd, 1,3-cyclohexadiene)", "note": "The methods disagree on the spin of Fe(CO)3⁻: the quartet is lower in B2GP-PLYP-D3(BJ), by up to 0.21 eV. The relaxed Fe(CO)3⁻ is taken as the doublet in every method. The double hybrid lies 1.35 eV outside the other functionals' range for this value. Either side may be wrong, as where one determinant describes a species badly. Its own record has more doubts.", "ωB97M-V": 1.0, "PBE0-D3(BJ)": 0.75, "r²SCAN-D4": 0.83, "B2GP-PLYP-D3(BJ)": 2.35}, {"member": "e⁻ + Fe(C4H6)(CO)3 → Fe(CO)3⁻ + 1,3-C4H6 (L = C4H6, butadiene)", "note": "The methods disagree on the spin of Fe(CO)3⁻: the quartet is lower in B2GP-PLYP-D3(BJ), by up to 0.21 eV. The relaxed Fe(CO)3⁻ is taken as the doublet in every method. The double hybrid lies 1.13 eV outside the other functionals' range for this value. Either side may be wrong, as where one determinant describes a species badly. Its own record has more doubts.", "ωB97M-V": 0.97, "PBE0-D3(BJ)": 0.71, "r²SCAN-D4": 0.74, "B2GP-PLYP-D3(BJ)": 2.1}, {"member": "e⁻ + Fe(dmbd)(CO)3 → Fe(CO)3⁻ + dmbd (L = dmbd, 2,3-dimethylbutadiene)", "note": "The methods disagree on the spin of Fe(CO)3⁻: the quartet is lower in B2GP-PLYP-D3(BJ), by up to 0.21 eV. The relaxed Fe(CO)3⁻ is taken as the doublet in every method. The double hybrid lies 1.24 eV outside the other functionals' range for this value. Either side may be wrong, as where one determinant describes a species badly. Its own record has more doubts.", "ωB97M-V": 1.08, "PBE0-D3(BJ)": 0.81, "r²SCAN-D4": 0.86, "B2GP-PLYP-D3(BJ)": 2.32}, {"member": "e⁻ + Fe(C2H4)(CO)3 → Fe(CO)3⁻ + C2H4 (L = C2H4, ethylene)", "note": "The methods disagree on the spin of Fe(C2H4)(CO)3: the singlet is lower in B2GP-PLYP-D3(BJ), by up to 1.22 eV. The relaxed Fe(C2H4)(CO)3 is taken as the triplet in every method. The methods disagree on the spin of Fe(CO)3⁻: the quartet is lower in B2GP-PLYP-D3(BJ), by up to 0.21 eV. The relaxed Fe(CO)3⁻ is taken as the doublet in every method. Its own record has more doubts.", "ωB97M-V": -0.24, "PBE0-D3(BJ)": -0.4, "r²SCAN-D4": -0.6, "B2GP-PLYP-D3(BJ)": -0.64}, {"member": "e⁻ + Fe(C2Me2)(CO)3 → Fe(CO)3⁻ + MeC≡CMe (L = C2Me2, 2-butyne)", "note": "The methods disagree on the spin of Fe(CO)3⁻: the quartet is lower in B2GP-PLYP-D3(BJ), by up to 0.21 eV. The relaxed Fe(CO)3⁻ is taken as the doublet in every method. The double hybrid lies 1.16 eV outside the other functionals' range for this value. Either side may be wrong, as where one determinant describes a species badly. Its own record has more doubts.", "ωB97M-V": 0.28, "PBE0-D3(BJ)": 0.14, "r²SCAN-D4": 0.2, "B2GP-PLYP-D3(BJ)": 1.44}, {"member": "e⁻ + Fe(CO)4 → Fe(CO)3⁻ + CO (L = CO, carbonyl)", "note": "The methods disagree on the spin of Fe(CO)4: the singlet is lower in B2GP-PLYP-D3(BJ), by up to 1.11 eV. The relaxed Fe(CO)4 is taken as the triplet in every method. The methods disagree on the spin of Fe(CO)3⁻: the quartet is lower in B2GP-PLYP-D3(BJ), by up to 0.21 eV. The relaxed Fe(CO)3⁻ is taken as the doublet in every method. Its own record has more doubts.", "ωB97M-V": -0.09, "PBE0-D3(BJ)": -0.14, "r²SCAN-D4": -0.24, "B2GP-PLYP-D3(BJ)": 0.17, "CCSD(T)": -0.14}, {"member": "e⁻ + Fe(CO)3(N2) → Fe(CO)3⁻ + N2 (L = N2, dinitrogen)", "note": "The methods disagree on the spin of Fe(CO)3⁻: the quartet is lower in B2GP-PLYP-D3(BJ), by up to 0.21 eV. The relaxed Fe(CO)3⁻ is taken as the doublet in every method. In the reference determinant of CCSD(T), Fe(CO)3(N2) is a mixture of spins (⟨S²⟩ is 2.36, against 2.00 for a pure triplet), which makes CCSD(T) and B2GP-PLYP-D3(BJ) less sure. Its own record has more doubts.", "ωB97M-V": -0.77, "PBE0-D3(BJ)": -0.9, "r²SCAN-D4": -1.05, "B2GP-PLYP-D3(BJ)": -1.13, "CCSD(T)": -0.94}, {"member": "e⁻ + Fe(CO)3(CNMe) → Fe(CO)3⁻ + CNMe (L = CNMe, methyl isocyanide)", "note": "The methods disagree on the spin of Fe(CO)3(CNMe): the singlet is lower in B2GP-PLYP-D3(BJ), by up to 1.66 eV. The relaxed Fe(CO)3(CNMe) is taken as the triplet in every method. The methods disagree on the spin of Fe(CO)3⁻: the quartet is lower in B2GP-PLYP-D3(BJ), by up to 0.21 eV. The relaxed Fe(CO)3⁻ is taken as the doublet in every method. Its own record has more doubts.", "ωB97M-V": 0.17, "PBE0-D3(BJ)": 0.06, "r²SCAN-D4": -0.08, "B2GP-PLYP-D3(BJ)": -0.03}, {"member": "e⁻ + Fe(CO)3(PF3) → Fe(CO)3⁻ + PF3 (L = PF3, trifluorophosphine)", "note": "The methods disagree on the spin of Fe(CO)3(PF3): the singlet is lower in B2GP-PLYP-D3(BJ), by up to 0.17 eV. The relaxed Fe(CO)3(PF3) is taken as the triplet in every method. The methods disagree on the spin of Fe(CO)3⁻: the quartet is lower in B2GP-PLYP-D3(BJ), by up to 0.21 eV. The relaxed Fe(CO)3⁻ is taken as the doublet in every method. Its own record has more doubts.", "ωB97M-V": -0.06, "PBE0-D3(BJ)": -0.2, "r²SCAN-D4": -0.38, "B2GP-PLYP-D3(BJ)": 0.37}, {"member": "e⁻ + Fe(CO)3(PH3) → Fe(CO)3⁻ + PH3 (L = PH3, phosphine)", "note": "The methods disagree on the spin of Fe(CO)3(PH3): the singlet is lower in B2GP-PLYP-D3(BJ), by up to 1.57 eV. The relaxed Fe(CO)3(PH3) is taken as the triplet in every method. The methods disagree on the spin of Fe(CO)3⁻: the quartet is lower in B2GP-PLYP-D3(BJ), by up to 0.21 eV. The relaxed Fe(CO)3⁻ is taken as the doublet in every method. Its own record has more doubts.", "ωB97M-V": -0.2, "PBE0-D3(BJ)": -0.36, "r²SCAN-D4": -0.59, "B2GP-PLYP-D3(BJ)": -0.39, "CCSD(T)": -0.37}, {"member": "e⁻ + Fe(CO)3(NH3) → Fe(CO)3⁻ + NH3 (L = NH3, ammine)", "note": "The methods disagree on the spin of Fe(CO)3⁻: the quartet is lower in B2GP-PLYP-D3(BJ), by up to 0.21 eV. The relaxed Fe(CO)3⁻ is taken as the doublet in every method. In the reference determinant of CCSD(T), Fe(CO)3(NH3) is a mixture of spins (⟨S²⟩ is 2.49, against 2.00 for a pure triplet), which makes CCSD(T) and B2GP-PLYP-D3(BJ) less sure. Its own record has more doubts.", "ωB97M-V": -0.15, "PBE0-D3(BJ)": -0.34, "r²SCAN-D4": -0.58, "B2GP-PLYP-D3(BJ)": -0.63, "CCSD(T)": -0.34}, {"member": "e⁻ + Fe(CO)3(NMe3) → Fe(CO)3⁻ + NMe3 (L = NMe3, trimethylamine)", "note": "The methods disagree on the spin of Fe(CO)3⁻: the quartet is lower in B2GP-PLYP-D3(BJ), by up to 0.21 eV. The relaxed Fe(CO)3⁻ is taken as the doublet in every method. In the reference determinant of B2GP-PLYP-D3(BJ), Fe(CO)3(NMe3) is a mixture of spins (⟨S²⟩ is 2.84, against 2.00 for a pure triplet), which makes B2GP-PLYP-D3(BJ) less sure. Its own record has more doubts.", "ωB97M-V": -0.02, "PBE0-D3(BJ)": -0.21, "r²SCAN-D4": -0.42, "B2GP-PLYP-D3(BJ)": -0.44}, {"member": "e⁻ + Fe(CO)3(py) → Fe(CO)3⁻ + pyridine (L = py, pyridine)", "note": "The methods disagree on the spin of Fe(CO)3⁻: the quartet is lower in B2GP-PLYP-D3(BJ), by up to 0.21 eV. The relaxed Fe(CO)3⁻ is taken as the doublet in every method. In the reference determinant of B2GP-PLYP-D3(BJ), Fe(CO)3(py) is a mixture of spins (⟨S²⟩ is 2.84, against 2.00 for a pure triplet), which makes B2GP-PLYP-D3(BJ) less sure. Its own record has more doubts.", "ωB97M-V": -0.04, "PBE0-D3(BJ)": -0.2, "r²SCAN-D4": -0.39, "B2GP-PLYP-D3(BJ)": -0.46}, {"member": "e⁻ + Fe(CO)3(NCMe) → Fe(CO)3⁻ + MeCN (L = NCMe, acetonitrile)", "note": "The methods disagree on the spin of Fe(CO)3⁻: the quartet is lower in B2GP-PLYP-D3(BJ), by up to 0.21 eV. The relaxed Fe(CO)3⁻ is taken as the doublet in every method. In the reference determinant of B2GP-PLYP-D3(BJ), Fe(CO)3(NCMe) is a mixture of spins (⟨S²⟩ is 2.77, against 2.00 for a pure triplet), which makes B2GP-PLYP-D3(BJ) less sure. Its own record has more doubts.", "ωB97M-V": -0.19, "PBE0-D3(BJ)": -0.34, "r²SCAN-D4": -0.51, "B2GP-PLYP-D3(BJ)": -0.59}, {"member": "e⁻ + Fe(CO)3(OH2) → Fe(CO)3⁻ + H2O (L = OH2, aqua)", "note": "The methods disagree on the spin of Fe(CO)3⁻: the quartet is lower in B2GP-PLYP-D3(BJ), by up to 0.21 eV. The relaxed Fe(CO)3⁻ is taken as the doublet in every method. In the reference determinant of CCSD(T), Fe(CO)3(OH2) is a mixture of spins (⟨S²⟩ is 2.55, against 2.00 for a pure triplet), which makes CCSD(T) and B2GP-PLYP-D3(BJ) less sure. Its own record has more doubts.", "ωB97M-V": -0.6, "PBE0-D3(BJ)": -0.82, "r²SCAN-D4": -1.05, "B2GP-PLYP-D3(BJ)": -1.18, "CCSD(T)": -0.85}, {"member": "e⁻ + Fe(CO)3(thf) → Fe(CO)3⁻ + THF (L = thf, tetrahydrofuran)", "note": "The methods disagree on the spin of Fe(CO)3⁻: the quartet is lower in B2GP-PLYP-D3(BJ), by up to 0.21 eV. The relaxed Fe(CO)3⁻ is taken as the doublet in every method. In the reference determinant of B2GP-PLYP-D3(BJ), Fe(CO)3(thf) is a mixture of spins (⟨S²⟩ is 2.87, against 2.00 for a pure triplet), which makes B2GP-PLYP-D3(BJ) less sure. Its own record has more doubts.", "ωB97M-V": -0.35, "PBE0-D3(BJ)": -0.57, "r²SCAN-D4": -0.78, "B2GP-PLYP-D3(BJ)": -0.85}, {"member": "e⁻ + Fe(CO)3(SMe2) → Fe(CO)3⁻ + Me2S (L = SMe2, dimethyl sulfide)", "note": "The methods disagree on the spin of Fe(CO)3(SMe2): the singlet is lower in B2GP-PLYP-D3(BJ), by up to 1.73 eV. The relaxed Fe(CO)3(SMe2) is taken as the triplet in every method. The methods disagree on the spin of Fe(CO)3⁻: the quartet is lower in B2GP-PLYP-D3(BJ), by up to 0.21 eV. The relaxed Fe(CO)3⁻ is taken as the doublet in every method. Its own record has more doubts.", "ωB97M-V": -0.15, "PBE0-D3(BJ)": -0.3, "r²SCAN-D4": -0.51, "B2GP-PLYP-D3(BJ)": -0.46}], "agreement": {"margin": 0.05, "all methods": {"on_each_member's_sign": {"agree": 12, "disagree": 3, "too_close_to_tell": 2}, "on_each_pair's_order": {"agree": 112, "disagree": 7, "too_close_to_tell": 17}}, "PBE0-D3(BJ) against ωB97M-V": {"on_each_member's_sign": {"agree": 15, "disagree": 0, "too_close_to_tell": 2}, "on_each_pair's_order": {"agree": 121, "disagree": 1, "too_close_to_tell": 14}, "mean_difference": -0.174, "mean_absolute_difference_as_percent_of_the_mean_size": 46.4, "mean_absolute_difference_in_changes_between_members_as_percent_of_their_mean_size": 11.5}, "r²SCAN-D4 against ωB97M-V": {"on_each_member's_sign": {"agree": 14, "disagree": 1, "too_close_to_tell": 2}, "on_each_pair's_order": {"agree": 118, "disagree": 1, "too_close_to_tell": 17}, "mean_difference": -0.305, "mean_absolute_difference_as_percent_of_the_mean_size": 81.6, "mean_absolute_difference_in_changes_between_members_as_percent_of_their_mean_size": 22.0}, "B2GP-PLYP-D3(BJ) against ωB97M-V": {"on_each_member's_sign": {"agree": 12, "disagree": 2, "too_close_to_tell": 3}, "on_each_pair's_order": {"agree": 112, "disagree": 4, "too_close_to_tell": 20}, "mean_difference": 0.0771, "mean_absolute_difference_as_percent_of_the_mean_size": 154.6, "mean_absolute_difference_in_changes_between_members_as_percent_of_their_mean_size": 131.8}, "CCSD(T) against ωB97M-V": {"on_each_member's_sign": {"agree": 5, "disagree": 0}, "on_each_pair's_order": {"agree": 9, "disagree": 0, "too_close_to_tell": 1}, "mean_difference": -0.166, "mean_absolute_difference_as_percent_of_the_mean_size": 45.9, "mean_absolute_difference_in_changes_between_members_as_percent_of_their_mean_size": 23.2}}}, {"quantity": "the threshold at 0 K of dissociative attachment, with the electron on what is lost, in eV", "methods_and_checks": ["A threshold is the least energy that an electron has to bring for the parts at rest, with no barrier or resonance calculated, and a negative one means that the step gives out energy. Single points in PySCF, in a triple-zeta basis with diffuse functions (quadruple zeta for CCSD(T)), on ωB97X-D3(BJ) structures, with a shared spin–orbit shift and, unless the value is vertical, zero-point energy. A member may never have been made. Each ion has the lowest form that any start reached. Other isomers weren't searched for, and may lie lower. Thresholds of attachment aren't checked against measurements."], "members": [{"member": "e⁻ + Fe(CO)3(CNMe) → Fe(CO)3 + CNMe⁻ (as loosely held pieces) (L = CNMe, methyl isocyanide)", "note": "CNMe⁻ has 1 stretched or broken N–C bond (3.40 Å). Without the long bond, its pieces are CN (Hirshfeld charge -0.92) and CH3 (Hirshfeld charge -0.08). So this value isn't comparable with an intact ion's. The methods disagree on the spin of Fe(CO)3(CNMe): the singlet is lower in B2GP-PLYP-D3(BJ), by up to 1.66 eV. The relaxed Fe(CO)3(CNMe) is taken as the triplet in every method. In the reference determinant of B2GP-PLYP-D3(BJ), Fe(CO)3(CNMe) is a mixture of spins (⟨S²⟩ is 2.63, against 2.00 for a pure triplet), which makes B2GP-PLYP-D3(BJ) less sure. Its own record has more doubts.", "ωB97M-V": 1.76, "PBE0-D3(BJ)": 1.96, "r²SCAN-D4": 1.93, "B2GP-PLYP-D3(BJ)": 1.63}, {"member": "e⁻ + Fe(CO)3(PF3) → Fe(CO)3 + PF3⁻ (L = PF3, trifluorophosphine)", "note": "The methods disagree on the spin of Fe(CO)3(PF3): the singlet is lower in B2GP-PLYP-D3(BJ), by up to 0.17 eV. The relaxed Fe(CO)3(PF3) is taken as the triplet in every method. In the reference determinant of B2GP-PLYP-D3(BJ), Fe(CO)3(PF3) is a mixture of spins (⟨S²⟩ is 2.34, against 2.00 for a pure triplet), which makes B2GP-PLYP-D3(BJ) less sure. Its own record has more doubts.", "ωB97M-V": 1.65, "PBE0-D3(BJ)": 1.58, "r²SCAN-D4": 1.71, "B2GP-PLYP-D3(BJ)": 2.19}], "agreement": {"margin": 0.05, "all methods": {"on_each_member's_sign": {"agree": 2, "disagree": 0}, "on_each_pair's_order": {"agree": 0, "disagree": 1}}, "PBE0-D3(BJ) against ωB97M-V": {"on_each_member's_sign": {"agree": 2, "disagree": 0}, "on_each_pair's_order": {"agree": 1, "disagree": 0}, "mean_difference": 0.065, "mean_absolute_difference_as_percent_of_the_mean_size": 7.9, "mean_absolute_difference_in_changes_between_members_as_percent_of_their_mean_size": 245.5}, "r²SCAN-D4 against ωB97M-V": {"on_each_member's_sign": {"agree": 2, "disagree": 0}, "on_each_pair's_order": {"agree": 1, "disagree": 0}, "mean_difference": 0.115, "mean_absolute_difference_as_percent_of_the_mean_size": 6.7, "mean_absolute_difference_in_changes_between_members_as_percent_of_their_mean_size": 100.0}, "B2GP-PLYP-D3(BJ) against ωB97M-V": {"on_each_member's_sign": {"agree": 2, "disagree": 0}, "on_each_pair's_order": {"agree": 0, "disagree": 1}, "mean_difference": 0.205, "mean_absolute_difference_as_percent_of_the_mean_size": 19.6, "mean_absolute_difference_in_changes_between_members_as_percent_of_their_mean_size": 609.1}}}]}